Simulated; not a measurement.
{"formula": "NiTe2", "space_group": "Pa-3", "property": "surface energy and work function", "of": {"face": "(1 0 0)", "termination": "half a plane of Ni, with Te at 0.82 Å beneath it as cut"}, "method": {"name": "r²SCAN on a slab", "program": "dft"}, "notes": ["The cut leaves half of one plane on each side, and a face that ends in a whole plane can have very different values.", "The cut breaks 14.3 Ni–Te (2.67 to 2.69 Å) and 4.8 Te–Te (2.85 Å) bonds per nm², for the two new faces together.", "The slab is bare and stoichiometric. A learned potential (PET-OMat) chose its cut and starting positions, from which r²SCAN relaxed it.", "The values leave out spin–orbit coupling.", "The remaining notes are on the crystal's structure and ground state.", "A real form can lie above another if it is made at high pressure or temperature. DFT can also misrank two forms, as r²SCAN puts rutile above anatase, and hcp Co above bcc."], "caution": "Some of these results are doubtful; see the notes after them.", "structure": {"cell": {"a": 6.47}, "sites": [["Ni", "4a", 0, 0, 0], ["Te", "8c", 0.3726, 0.3726, 0.3726]], "relaxed_in": "r²SCAN", "starting_structure": "a calculated one from the Materials Project", "slab": {"atoms": 24, "thickness_A": 12.9, "surface_cell": {"a": 6.45, "b": 6.5, "gamma": 90.0}}}, "values": {"surface_energy_J_per_m2": null, "work_function_eV": null}, "ground_state": {"method": "r²SCAN", "program": "dft", "energy_above_hull_meV_per_atom": 63, "magnetic_order": "antiferromagnetic"}, "notes_on_the_results": {"notes": ["The slab, or the cell that it's set against, may not have kept the crystal's state of spins and orbitals. So its figures are unreliable, and none is given as a value.", "The remaining notes are on the crystal's structure and ground state.", "The crystal lies 63 meV per atom above another structure of this formula, a measured one (COD 1539163) in space group P-3m1.", "Only some starts reach its moments, and DFT often gives such a metal moments that the real one lacks, so this one's may not be real.", "In its magnetic order, a distortion strains the crystal by up to 0.5%, which is averaged out in the structure that is given."], "on_the_method": {"known_error": "None applies, since it gives no value."}}, "run_times": {"this_property": ["The learned potential PET-OMat, first guess at the structure, which DFT may not use (12 atoms): 8 s on 4 vCPUs (Intel Xeon).", "The learned potential PET-OMat, screening and relaxations of candidate slabs, 3 runs (at most 96 atoms): from 83 s (1 face) to 2.7 min (8 faces) on 16 vCPUs, summing to 5.7 min.", "r²SCAN relaxation in a fixed cell, 11 runs (spin-polarised, cell with vacuum): from 4.2 min (24 atoms, 36 k-points, 5 steps) to 13 min (24 atoms, 36 k-points, 10 steps) on 16 vCPUs, summing to 91 min.", "r²SCAN single point, 9 runs (spin-polarised): from 51 s (12 atoms, 891 k-points) to 11 min (36 atoms, 54 k-points, cell with vacuum) on 16 vCPUs, summing to 34 min.", "Together these used 35 vCPU-hours.", "These runs were for 6 cuts of its faces together."]}}